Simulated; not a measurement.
{"formula": "Rb3Ce2AcS6", "space_group": "C2/m", "property": "magnetic ground state among collinear orders", "method": {"name": "r²SCAN+rVV10", "program": "dft", "known_error": "On compounds of Ce, Yb and the actinides in our tests, it told rightly whether a magnet has a net moment or is an antiferromagnet in 29 of 41, and gave moments to 30 of 43 that have no magnetic order."}, "notes": ["The moments are spins alone, and a site's is that within a sphere whose radius is about 0.4 of its atom's shortest bond.", "The values with spin–orbit coupling rest on a further run, with no atom moved and the spins started along c. All the others leave it out. A small change in Ce's spin doesn't show that the coupling matters little.", "r²SCAN leaves the 4f electron of trivalent Ce at the Fermi level, which can make an insulator a metal. A partly filled 4f shell has several states in r²SCAN, and a calculation can end in one that is up to 0.1 eV per atom above the lowest.", "The moment on Ce is the spin alone, without the orbital moment, which opposes the spin and is usually larger."], "caution": "Some of these results are doubtful; see the notes after them.", "values": {"magnetic_order": "antiferromagnetic", "kind_of_order_is_decided_in_this_method": false, "net_moment_μB_per_formula_unit": 0.0, "site_moments_μB": {"Ce": [1.0, -1.0]}, "with_spin_orbit": {"sizes_of_spin_moments_μB": {"Ce": 0.99}}, "without_it_on_the_same_k_points": {"sizes_of_spin_moments_μB": {"Ce": 1.0}}, "list_of_orders": [{"order": "the ground state's order (spins opposed in all of the Ce–Ce pairs at 4.31 Å and all at 8.00 Å)", "energy_meV_per_magnetic_atom": -0.3}, {"order": "spins opposed in all of the Ce–Ce pairs at 4.31 Å and none at 8.00 Å", "energy_meV_per_magnetic_atom": -0.3}, {"order": "spins opposed in 2/3 of the Ce–Ce pairs at 4.31 Å and half at 8.00 Å", "energy_meV_per_magnetic_atom": 0.0}, {"order": "spins opposed in 2/3 of the Ce–Ce pairs at 4.31 Å and all at 8.00 Å", "energy_meV_per_magnetic_atom": 0.0}, {"order": "parallel spins", "energy_meV_per_magnetic_atom": 0}]}, "structure": {"cell": {"a": 7.461, "b": 12.923, "c": 8.005, "beta": 108.12}, "sites": [["Rb", "2a", 0, 0, 0], ["Rb", "4g", 0, 0.3342, 0], ["Ce", "4h", 0, 0.1668, 0.5], ["Ac", "2d", 0, 0.5, 0.5], ["S", "4i", 0.2237, 0, 0.7016], ["S", "8j", 0.2391, 0.3282, 0.7017]], "relaxed_in": "r²SCAN+rVV10", "starting_structure": "a calculated one from the Alexandria database"}, "ground_state": {"method": "r²SCAN+rVV10", "program": "dft", "energy_above_hull_meV_per_atom": 4}, "notes_on_the_results": {"notes": ["By their coarse meshes of k-points, the list's energies can be several meV off.", "The lowest orders that were compared lie within 1 meV per magnetic atom of each other, so in this method the crystal would order only below about 10 K, if at all, unless other pairs of spins couple more strongly.", "The magnetic order is undecided, since the lowest states are too close to rank with confidence. One of them has a net moment of 2.0 μB per formula unit, and the values are for another. Spins are opposed in all of the Ce–Ce pairs at 4.31 Å. The spins form alternating (010) layers, 2.1 to 4.3 Å apart.", "This is the lowest state found from 11 collinear starts. The list's distances and energies, per Ce, are from rougher runs with fewer k-points, on the structure relaxed from parallel spins. With the full k-points, and relaxed only where that promised a gain, this state lies 0.3 meV per Ce below parallel spins. Relaxing this order promised next to no gain, so its structure is the one to which the parallel start relaxed. The gap depends on the order: in r²SCAN+rVV10 and on the same k-points, another state, with a net moment of 2.0 μB per formula unit, has a gap that is 0.11 eV narrower. The list leaves out further states, from 0.0 up.", "Beside the open 4f shell of trivalent Ce, the gap in r²SCAN+rVV10 usually opens at the 4f levels, and one of this size was typically a third of HSE06's in our tests."]}}